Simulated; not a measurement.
{"series": "Guests put into the same voids of amorphous Ti₃₅Al₁₅N₅₀", "what_changes": "the guest", "about": "These values are gathered from the members' own records, and the series may have further members that aren't given here. A pair of members is compared in the methods that have both. The methods disagree on it if two put it in opposite orders, each by more than any stated margin, and it's otherwise too close to tell if one is within that margin. Signs are counted likewise. A percentage is null where the mean size is within the margin. Agreement between methods doesn't show that they're right.", "quantities": [{"quantity": "the mean solution energy of an extra atom that was put into a void, against its element, in eV", "methods_and_checks": ["Plane-wave PAW DFT, on paths that a learned potential proposed, in cells of 100 to 120 atoms that learned potentials quenched. The other methods are single points on them, and PBEsol's and RPBE's are scaled to their own volumes. This missed its check. It rests on three loose measurements of Cu's activation energy, with a mark of 25% on average. The last probably includes the energy of solution, and our mean top over the element is 58% under it. We found no value that we could use for amorphous Ta–N, Ta–Si–N, Ti–Si–N, W–N or a carbide. In 32 scored cases in metallic glasses the same barrier was on average 53% off, and too low in all. So these single hops' barriers and rates shouldn't be taken for those of long-range diffusion. No solution energy was checked. Sites differ, so in nitrides and carbides a case's mean solution energy has a standard error of about 0.24 eV (34% of its typical size), and its mean barrier one of 0.23 eV (18%). In other hosts those are 0.16 eV (26%) and 0.18 eV (16%)."]}, {"quantity": "the mean barrier of the lowest single hop that was found from where it came to rest, in eV", "methods_and_checks": ["Plane-wave PAW DFT, on paths that a learned potential proposed, in cells of 100 to 120 atoms that learned potentials quenched. The other methods are single points on them, and PBEsol's and RPBE's are scaled to their own volumes. This missed its check. It rests on three loose measurements of Cu's activation energy, with a mark of 25% on average. The last probably includes the energy of solution, and our mean top over the element is 58% under it. We found no value that we could use for amorphous Ta–N, Ta–Si–N, Ti–Si–N, W–N or a carbide. In 32 scored cases in metallic glasses the same barrier was on average 53% off, and too low in all. So these single hops' barriers and rates shouldn't be taken for those of long-range diffusion. No solution energy was checked. Sites differ, so in nitrides and carbides a case's mean solution energy has a standard error of about 0.24 eV (34% of its typical size), and its mean barrier one of 0.23 eV (18%). In other hosts those are 0.16 eV (26%) and 0.18 eV (16%)."], "members": [{"member": "Li", "r²SCAN": 1.1, "PBEsol": 1.07, "RPBE": 1.01}, {"member": "Be", "note": "Its record has doubts on 2 of 6 places.", "r²SCAN": 0.83, "PBEsol": 0.78, "RPBE": 0.78}, {"member": "B", "note": "In 1 of 6 places it took a host atom's site. Its record has doubts on 1 of 6 places.", "r²SCAN": 1.13, "PBEsol": 0.93, "RPBE": 1.03}, {"member": "Na", "note": "In 1 of 6 places it took a host atom's site. Its record has doubts on 1 of 6 places.", "r²SCAN": 1.7, "PBEsol": 1.52, "RPBE": 1.5}, {"member": "Mg", "note": "In 1 of 6 places it took a host atom's site. Its record has doubts on 1 of 6 places.", "r²SCAN": 1.58, "PBEsol": 1.48, "RPBE": 1.43}, {"member": "Al", "r²SCAN": 1.26, "PBEsol": 1.17, "RPBE": 1.1}, {"member": "Si", "note": "In 1 of 6 places it took a host atom's site.", "r²SCAN": 1.67, "PBEsol": 1.6, "RPBE": 1.44}, {"member": "P", "note": "In 2 of 6 places it took a host atom's site. Its record has doubts on 2 of 6 places.", "r²SCAN": 1.55, "PBEsol": 1.25, "RPBE": 1.37}, {"member": "K", "r²SCAN": 2.06, "PBEsol": 1.96, "RPBE": 1.87}, {"member": "Ti", "note": "Its record has doubts on 3 of 6 places.", "r²SCAN": 2.07, "RPBE": 1.86}, {"member": "V", "note": "Its record has doubts on 2 of 6 places.", "r²SCAN": 1.9, "PBEsol": 2.11, "RPBE": 1.8}, {"member": "Cr"}, {"member": "Mn"}, {"member": "Fe"}, {"member": "Co"}, {"member": "Ni"}, {"member": "Zn", "r²SCAN": 1.39, "PBEsol": 1.22, "RPBE": 1.31}, {"member": "Ga", "r²SCAN": 1.25, "PBEsol": 1.11}, {"member": "Ge", "r²SCAN": 1.87, "PBEsol": 1.57, "RPBE": 1.65}, {"member": "Y", "note": "In 1 of 6 places it took a host atom's site. Its record has doubts on 2 of 6 places.", "r²SCAN": 1.94, "PBEsol": 1.92, "RPBE": 1.74}, {"member": "Zr", "note": "In 1 of 6 places it took a host atom's site. Its record has doubts on 3 of 6 places.", "r²SCAN": 1.78, "PBEsol": 1.72, "RPBE": 1.72}, {"member": "Nb", "note": "5 of 6 places gave a value. Its record has doubts on 1 of 6 places.", "r²SCAN": 2.48, "PBEsol": 2.32, "RPBE": 2.2}, {"member": "Mo", "note": "Its record has doubts on 1 of 6 places.", "r²SCAN": 2.02, "PBEsol": 2.12, "RPBE": 1.85}, {"member": "Ru", "r²SCAN": 1.43, "PBEsol": 1.33, "RPBE": 1.26}, {"member": "Rh", "PBEsol": 1.09, "RPBE": 1.01}, {"member": "Pd", "note": "In 1 of 6 places it took a host atom's site. Its record has doubts on 1 of 6 places.", "r²SCAN": 1.68, "PBEsol": 1.61, "RPBE": 1.56}, {"member": "Ag", "r²SCAN": 1.6, "PBEsol": 1.58, "RPBE": 1.47}, {"member": "In", "note": "In 2 of 6 places it took a host atom's site. Its record has doubts on 1 of 6 places.", "r²SCAN": 1.4, "PBEsol": 1.31, "RPBE": 1.31}, {"member": "Sn", "note": "In 2 of 6 places it took a host atom's site. Its record has doubts on 1 of 6 places.", "r²SCAN": 2.09, "PBEsol": 1.9, "RPBE": 1.83}, {"member": "Sb", "note": "In 1 of 6 places it took a host atom's site. Its record has doubts on 1 of 6 places.", "r²SCAN": 2.63, "PBEsol": 2.29, "RPBE": 2.4}, {"member": "La", "note": "In 2 of 6 places it took a host atom's site. Its record has doubts on 2 of 6 places.", "r²SCAN": 2.17, "PBEsol": 2.03, "RPBE": 1.97}, {"member": "Hf", "note": "Its record has doubts on 2 of 6 places.", "r²SCAN": 1.96, "PBEsol": 1.86, "RPBE": 1.79}, {"member": "Ta", "note": "5 of 6 places gave a value. In 1 of 6 places it took a host atom's site. Its record has doubts on 1 of 6 places.", "r²SCAN": 2.1, "PBEsol": 1.82, "RPBE": 1.83}, {"member": "W", "r²SCAN": 2.17, "PBEsol": 2.31, "RPBE": 1.98}, {"member": "Re", "r²SCAN": 1.78, "PBEsol": 1.91, "RPBE": 1.65}, {"member": "Ir", "PBEsol": 1.65, "RPBE": 1.59}, {"member": "Pt", "note": "In 2 of 6 places it took a host atom's site. Its record has doubts on 2 of 6 places.", "PBEsol": 2.1, "RPBE": 1.96}, {"member": "Au", "note": "In 2 of 6 places it took a host atom's site. Its record has doubts on 2 of 6 places.", "r²SCAN": 2.41, "PBEsol": 2.27, "RPBE": 2.16}, {"member": "Bi", "note": "In 2 of 6 places it took a host atom's site. Its record has doubts on 2 of 6 places.", "r²SCAN": 2.68, "PBEsol": 2.23, "RPBE": 2.42}]}, {"quantity": "the mean energy at that hop's top, against the guest's element, in eV", "methods_and_checks": ["Plane-wave PAW DFT, on paths that a learned potential proposed, in cells of 100 to 120 atoms that learned potentials quenched. The other methods are single points on them, and PBEsol's and RPBE's are scaled to their own volumes. This missed its check. It rests on three loose measurements of Cu's activation energy, with a mark of 25% on average. The last probably includes the energy of solution, and our mean top over the element is 58% under it. We found no value that we could use for amorphous Ta–N, Ta–Si–N, Ti–Si–N, W–N or a carbide. In 32 scored cases in metallic glasses the same barrier was on average 53% off, and too low in all. So these single hops' barriers and rates shouldn't be taken for those of long-range diffusion. No solution energy was checked. Sites differ, so in nitrides and carbides a case's mean solution energy has a standard error of about 0.24 eV (34% of its typical size), and its mean barrier one of 0.23 eV (18%). In other hosts those are 0.16 eV (26%) and 0.18 eV (16%)."]}]}